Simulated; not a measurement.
{"formula": "Tl3TaS4", "space_group": "I-43m", "property": "relaxed structure and ground state", "method": {"name": "PBEsol", "program": "dft", "in_general": "The crystal is relaxed with density functional theory in a plane-wave PAW code, using PBEsol, a GGA functional, with spin. DFT starts from a learned potential's guess (PET-MAD or PET-OMat) where that lies near the starting structure, and from the starting structure too where the guess goes far. A few collinear magnetic orders are tried wherever a moment survives, and the relaxation keeps the starting symmetry unless such an order lowers it. All this is at 0 K, for perfectly ordered crystals, without zero-point energy, spin–orbit coupling, a Hubbard U or long-range dispersion forces.", "caveats": ["Spin–orbit coupling, which is left out, may narrow this gap. In our tests on 202 insulators with thallium, pooled over methods from PBE and r²SCAN to hybrids and G₀W₀, it took 0.15 eV off the gap in the median, and up to 1.0."]}, "values": {"volume_Å3_per_atom": 27.43, "density_g_per_cm3": 6.98, "formation_energy_eV_per_atom": -0.633, "band_gap_eV": 2.4, "least_direct_gap_eV": 2.42, "magnetic_order": "none"}, "structure": {"cell": {"a": 7.599}, "sites": [["Tl", "6b", 0, 0.5, 0.5], ["Ta", "2a", 0, 0, 0], ["S", "8c", 0.1727, 0.1727, 0.1727]], "relaxed_in": "PBEsol", "starting_structure": "a measured one from the Crystallography Open Database", "before_relaxation": {"space_group": "I-43m", "cell": {"a": 7.67}, "sites": [["Tl", "6b", 0, 0.5, 0.5], ["Ta", "2a", 0, 0, 0], ["S", "8c", 0.18, 0.18, 0.18]]}}, "measured": ["Measured at an unlisted temperature: a = 7.670 Å (Crevecoeur, Acta Crystallographica 17, 757, 1964; COD 2310548). The relaxed volume is 2.8% smaller. In the measured cell, the relaxed fractional coordinates put every atom within 0.10 Å of its measured place."], "notes_on_the_results": {"notes": ["Relaxed Tl₃TaS₄: space group I-43m, 8 atoms in the primitive cell, 27.43 Å³ per atom, 6.98 g/cm³", "Neighbours: Tl has 4 S at 3.10 Å, 4 Tl at 3.80 Å and 2 Ta at 3.80 Å. Ta has 4 S at 2.27 Å [TaS₄ tetrahedron]. S has 1 Ta at 2.27 Å and 3 Tl at 3.10 Å.", "Formation energy: −0.633 eV per atom, from hcp Tl (space group P6_3/mmc), bcc Ta (space group Im-3m) and orthorhombic S₈ (space group Fddd).", "Magnetism: no moments survive from a start with parallel spins.", "Band gap (PBEsol): 2.40 eV, indirect, from N to H. The least direct gap is 2.42 eV, at N. Spin–orbit coupling, which is left out, may narrow this gap. In our tests on 202 insulators with thallium, pooled over methods from PBE and r²SCAN to hybrids and G₀W₀, it took 0.15 eV off the gap in the median, and up to 1.0."]}, "run_times": {"this_calculation": ["PBEsol single point (8 atoms, 4×4×4 k-mesh, spin-polarised): 6 s on 4 vCPUs (AMD EPYC).", "PBEsol relaxation, 2 runs (8 atoms): 5 s (6×6×6 k-mesh, 2 steps) and 7 s (4×4×4 k-mesh, 6 steps) on 4 vCPUs (AMD EPYC).", "PBEsol single point with band energies, 3 runs (8 atoms, 4×4×4 k-mesh): from 6 s (bands at 32 k-points) to 11 s (bands at 25 k-points) on 4 vCPUs, summing to 26 s.", "Together these used 2.9 vCPU-minutes."]}}